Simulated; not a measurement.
{"step": "Al(CH3)Cl* → AlCl* + CH3*", "face": "θ-CuAl₂(001)", "about": "Part of a network of reactions for the thermal atomic layer deposition of CuAl2 on itself. The slab was cut from the crystal at rev-vdW-DF2's lattice (a = 6.044, c = 4.870 Å), and is 7.1 Å thick, with its lowest 55% of atoms held and Al outermost. In rev-vdW-DF2 it had the lowest surface energy of 29 endings of 9 low-index faces that aren't polar, each in its smallest cell, at chemical potentials midway between those of the film's equilibria with its two neighbouring solids. In rev-vdW-DF2's tests of this slab with Cl, CO and an adatom, a finer k-mesh than the energies' moved an energy of adsorption by up to 0.07 eV (5.8%), a wider cell (where the site was the same) by 0.02 eV (1.8%), and more held layers by 0.10 eV (8.0%), where the percentages are of those energies' mean size. The film is taken to be this form of the crystal, though it may grow in another, or be amorphous.", "method": "Plane-wave PAW DFT in our DFT code. rev-vdW-DF2 made the structures and vibrations, from starts that learned potentials proposed, and r²SCAN+rVV10, optB88-vdW and RPBE are single points on those structures. optB88-vdW is close kin to rev-vdW-DF2, so their agreement shows little, and RPBE has no dispersion, so it binds large fragments too weakly. A star marks what is adsorbed. Each fragment is alone in its cell on a clean face, where a film that grows is crowded and rough. Energies are electronic, with no zero-point energy unless they say so. The slab is Al64Cu24, with its lowest 48 atoms held, in a cell of 1.46 nm² by 25 Å, with a dipole correction. Its k-mesh is 3×3 for structures and 3×3 for energies, which are extrapolated from a Gaussian smearing of 0.2 eV. Each energy had a search for lower electronic states. rev-vdW-DF2's also tested for a magnet, and the other methods have spin only where it found one. Wavenumbers are with the slab held still, so by the reduced mass the stretch of a bond to one of its atoms is too low, by up to about half where that atom is much the lighter. Reactants and products are each at their lowest found, and apart, from runs that aren't among those timed here. Atoms count as bonded within 1.22 times the sum of their covalent radii plus 0.1 Å, and hollows of different stacking aren't told apart.", "search": "The learned potential PET-MAD began 18 scans and 40 guesses with the bonds half made, and refined the lowest, which it also tried at 24 other places. Another learned potential climbed from 32 copies of the lowest tops. DFT tried 4 of the lowest paths, and a lower one may exist. Moves between sites and conformers are taken to be faster than the step. One calculator jumped between all these structures, which is the likely cause of any warning on its trajectory's energy.", "known_errors": ["Against 15 barriers of small molecules on Ru, Rh, Ir and NiAl, derived from measurements (three are those of functionals that match molecular beams, one of them RPBE), the mean absolute error was 0.41 eV (46% of the mean size) in rev-vdW-DF2, 0.50 (55%) in r²SCAN+rVV10, 0.35 (39%) in optB88-vdW and 0.16 (18%) in RPBE. On average rev-vdW-DF2 put the 7 from the gas 0.56 eV (77%) too low, the 5 splittings on the surface 0.29 eV (31%) too low and the 3 recombinations 0.28 eV (22%) too high. In rev-vdW-DF2, 29 differences between them of over 0.2 eV (0.87 on average) were 58% off, and 86% had the right sign. So rev-vdW-DF2 missed our pass mark (0.2 eV and 25%, with differences under 50% off and 85% right in sign). RPBE met it. Trends between faces are barely tested. No measured case had a halogen, a precursor or a large ligand, or was on Mo or a silicide.", "In all 26 whole reactions that were checked against tabulated enthalpies (of metal halides, carbonyls and RuO₄), all four methods put the way from the gaseous precursor to the film too far uphill, by a mean 1.6 to 1.9 eV a molecule (47% to 57% of the mean size). Their spread doesn't show this error, and how it's shared among the steps is unknown.", "A random 162 steps were searched again on PET-MAD alone, about three times as hard and from another seed. In rev-vdW-DF2 its top was over 0.1 eV lower (about 14% of a typical barrier) in 24, and that much higher in 11. Only 10 of the lower ones were converged saddles that lead to the products, and those were at most 0.5 eV lower.", "As a test of the program alone, VASP made r²SCAN+rVV10 single points on the same structures for 1099 steps of smaller fragments without spin. Its barriers differed from our DFT code's by a mean 0.004 eV (0.6% of their mean size), and by at most 0.03."], "outcome": "The top is a saddle that was converged on DFT's forces, with a negative curvature along its mode. DFT relaxations from its two sides gave the structures before and after it. Those could stop at 0.05 eV/Å, so either may be a shelf and no true minimum.", "top_above_the_reactants_eV": {"rev-vdW-DF2": 0.65, "r²SCAN+rVV10": 0.7, "optB88-vdW": 0.63, "RPBE": 0.64, "range": "0.07 eV, 11% of their mean size (0.07 eV without RPBE)"}, "reaction_energy_eV": {"rev-vdW-DF2": 0.33, "r²SCAN+rVV10": 0.44, "optB88-vdW": 0.4, "RPBE": 0.39, "range": "0.11 eV, 28% of their mean size (0.11 eV without RPBE)", "signs": "agree"}, "rates": {"about": "By transition-state theory, at kT/h over the highest in free energy of the top and the two sides, with no tunnelling, diffusion or count of equivalent paths. Where two fragments meet, a constant is per site, and is to be multiplied by both coverages. The adsorbate's atoms vibrate harmonically on a rigid slab, with imaginary modes and those under 50 cm⁻¹ raised to that, which understates the entropy of what is loosely bound.", "°C": [200, 300, 400], "forward": {"rev-vdW-DF2_zero_point_change_to_the_top_eV": -0.03, "rev-vdW-DF2_prefactor_over_the_top_at_300_°C_per_s": "7.4e+12", "log10_rate_constant_per_s": {"rev-vdW-DF2": [6.2, 7.4, 8.2], "r²SCAN+rVV10": [5.7, 6.9, 7.8], "optB88-vdW": [6.4, 7.5, 8.3], "RPBE": [6.3, 7.5, 8.3], "range": [0.7, 0.6, 0.5], "range_without_RPBE": [0.7, 0.6, 0.5]}}, "backward": {"rev-vdW-DF2_zero_point_change_to_the_top_eV": 0.0, "rev-vdW-DF2_prefactor_over_the_top_at_300_°C_per_s": "4.1e+12", "log10_rate_constant_per_s": {"rev-vdW-DF2": [9.3, 9.9, 10.3], "r²SCAN+rVV10": [9.9, 10.4, 10.7], "optB88-vdW": [10.2, 10.6, 10.9], "RPBE": [10.0, 10.5, 10.8], "range": [0.9, 0.7, 0.6], "range_without_RPBE": [0.9, 0.7, 0.6]}}}, "in_rev-vdW-DF2": {"apart": {"Al(CH3)Cl*": "Al to 2 Al; Cl to 1 Al", "AlCl*": "Al to 4 Al and 1 Cu; Cl to 1 Al", "CH3*": "C to 1 Al"}, "along_the_path": {"before": {"eV_against_the_top_on_the_structures_mesh": -0.14, "parting_Al1–C2_Å": 2.18, "bonded": "Al to 3 Al; C to 1 Al"}, "top": {"eV_against_the_top_on_the_structures_mesh": 0.0, "parting_Al1–C2_Å": 2.89, "bonded": "Al to 2 Al; C to 1 Al"}, "after": {"eV_against_the_top_on_the_structures_mesh": -0.13, "parting_Al1–C2_Å": 3.81, "bonded": "Al to 3 Al; C to 1 Al"}}, "at_the_top": {"bonds_to_the_slab_Å": {"Al1–Al(s)": [2.56, 2.56], "C2–Al(s)": [2.02]}, "own_bonds_Å": {"C2–H3": 1.11, "C2–H4": 1.1, "C2–H5": 1.1, "Al1–Cl6": 2.14}, "bader_charge_e": "not given, as its basins were doubtful", "work_function_eV": {"clean": 4.06, "with_it": 4.53}, "largest_move_of_a_slab_atom_Å": 0.73, "wavenumbers_cm-1": "87i 38 48 51 104 148 161 247 437 496 596 604 1205 1358 1391 2879 2938 2985", "structure_Å": "Al1 0.00 0.00 1.97; C2 -2.01 2.01 2.49; H3 -1.34 1.40 3.13; H4 -3.03 1.74 2.81; H5 -1.82 3.05 2.81; Cl6 0.52 -0.53 3.97; Al(s) -1.61 -1.16 0.35; Al(s) 1.16 1.61 0.35; Al(s) -2.09 2.09 0.47"}}, "run_times": ["a search for a fragment's poses with the learned potential PET-MAD (94 atoms): 503 s on 16 vCPUs (AMD EPYC).", "a search for a step's saddles with the learned potential PET-MAD (94 atoms): 1,161 s on 16 vCPUs (AMD EPYC).", "rev-vdW-DF2 search for a saddle and its ends in our DFT code, with the learned potential PET-MAD choosing the steps, 2 runs (94 atoms): 545 to 1,130 s each on 16 vCPUs (AMD EPYC).", "rev-vdW-DF2 relaxation of a slab in our DFT code (88 atoms): 45 s on 16 vCPUs (AMD EPYC).", "rev-vdW-DF2 single point on a slab in our DFT code, with a search for lower electronic states, 3 runs (88 to 94 atoms): 29 to 275 s each on 16 vCPUs (AMD EPYC).", "r²SCAN+rVV10 single point on a slab in our DFT code, with a search for lower electronic states, 2 runs (88 to 94 atoms): 112 to 148 s each on 16 vCPUs (AMD EPYC).", "optB88-vdW single point on a slab in our DFT code, with a search for lower electronic states, 2 runs (88 to 94 atoms): 32 to 55 s each on 16 vCPUs (AMD EPYC).", "RPBE single point on a slab in our DFT code, with a search for lower electronic states, 2 runs (88 to 94 atoms): 34 to 47 s each on 16 vCPUs (AMD EPYC).", "searches for saddles and their ends with a learned potential, and not DFT (94 atoms): 29 s on one shared H100.", "rev-vdW-DF2 force constants of an adsorbate by finite differences in our DFT code (94 atoms): 973 s on 16 vCPUs (AMD EPYC)."]}